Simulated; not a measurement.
{"formula": "Ca2Cu3Zn", "space_group": "Fmmm", "property": "orbital make-up of the electronic states", "method": {"name": "r²SCAN, with Löwdin's projections of the states", "program": "our DFT code", "known_error": "In our tests on 61 crystals, our DFT code and VASP agreed within 0.05 eV on a centre and 1 point on a share nine times in ten, but another choice of orbitals often changes a share by 10 to 60% of itself, and typically moves a centre by 0.1 eV, or by 0.3 for an early metal's d and 0.7 for a metal's p."}, "notes": ["Our DFT code projects the states on free atoms' orbitals, made orthogonal by Löwdin's method, and our own script averages over energy, so counts and shares are approximate.", "A shell's centre is the mean energy of the middle 80% of its filled states, over all its element's atoms, and its marks are the means around their 10% and 90% points. Its count includes its share of the bonds, so a formally empty shell has one too.", "In our tests against measurement (in arXiv:1505.05245 and arXiv:2007.11150), r²SCAN put the d states of Zn and Cd 1.6 to 3.2 eV too high.", "Energies are from the Fermi level, and states are counted down to −12 eV, or −17 for Zn 3d. A shell may have gaps between its marks, so its centre is a mean and needn't be a level. Weight in a distant band can pull a mark far out, and the centre too.", "Densities of states are of both spins, and are converged to about 5%, except beside narrow peaks and in dips. Those at the Fermi level are averaged over about 0.1 eV, so beside a steep edge they take in its tail.", "The empty d shell of Ca is projected on for the shares, and not for the counts.", "The d shell of Ca is wide enough to take in part of the neighbours' states, so its weight at the Fermi level can be too high."], "caution": "Some of these results are doubtful; see the notes after them.", "values": {"filled_shells": {"Cu 3d": {"electrons_per_atom": 9.9, "centre_eV": -3.0, "lower_mark_eV": -3.7, "upper_mark_eV": -2.3}, "Zn 3d": {"electrons_per_atom": 10.0, "centre_eV": -7.52, "lower_mark_eV": -7.6, "upper_mark_eV": -7.5}}, "states_at_the_fermi_level_per_eV_per_atom": 0.45, "mean_states_per_eV_per_atom_in_ranges_from_the_fermi_level": {"−1.5 to 0 eV": 0.36, "−0.3 to 0 eV": 0.44, "0 to 0.3 eV": 0.46, "0 to 1.5 eV": 0.57}, "shares_at_the_fermi_level_percent": {"Ca 3d": 30, "Cu 3d": 7, "the rest": 63}, "states_at_the_fermi_level_per_eV_per_atom_of_its_element": {"Ca 3d": 0.4, "Cu 3d": 0.065, "Zn 3d": 0.006}}, "structure": {"cell": {"a": 7.88, "b": 8.405, "c": 14.506}, "sites": [["Ca", "8f", 0.25, 0.25, 0.25], ["Ca", "8g", 0.2472, 0, 0], ["Cu", "8i", 0, 0, 0.1651], ["Cu", "16m", 0, 0.2483, 0.0829], ["Zn", "8i", 0, 0, 0.3333]], "relaxed_in": "r²SCAN", "starting_structure": "a calculated one from the Alexandria database"}, "ground_state": {"method": "r²SCAN", "program": "our DFT code", "energy_above_hull_meV_per_atom": 46, "magnetic_order": "none"}, "notes_on_the_results": {"notes": ["Within 1.5 eV of the Fermi level the density of states, per eV and atom and averaged over about 0.1 eV, is highest (0.65) at +1.30 eV. Within 1.5 eV of the Fermi level it is lowest (0.29) at −0.75 eV.", "The rest of the states lies in shells that aren't named, such as most elements' outer s, or in no orbital, as between the atoms. At the Fermi level it is so large that the named shells are a poor description. Most metals' empty p shells aren't projected on, so their neighbours' counts and shares take in part of that weight."]}, "run_times": {"this_property": ["Our DFT code, r²SCAN single point with density of states, 2 runs (12 atoms, 7×7×7 k-mesh, 12×12×12 k-mesh for the density of states): 27 to 32 s each on 16 vCPUs (AMD EPYC).", "Of these, the runs added for the analysis of the shells (methods run: r²SCAN) used 7.2 vCPU-minutes.", "Of these, the runs added for the analysis of the Fermi level (methods run: r²SCAN) used 8.5 vCPU-minutes.", "A calculation may also rest on runs that weren't added for it."]}}